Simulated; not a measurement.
{"formula": "AgCrTiS4", "space_group": "P2/m", "property": "orbital make-up of the electronic states", "method": {"name": "r²SCAN, with Löwdin's projections of the states", "program": "our DFT code", "known_error": "In our tests on 61 crystals, our DFT code and VASP agreed within 0.05 eV on a centre and 1 point on a share nine times in ten, but another choice of orbitals often changes a share by 10 to 60% of itself, and typically moves a centre by 0.1 eV, or by 0.3 for an early metal's d and 0.7 for a metal's p."}, "notes": ["Our DFT code projects the states on free atoms' orbitals, made orthogonal by Löwdin's method, and our own script averages over energy, so counts and shares are approximate.", "A shell's centre is the mean energy of the middle 80% of its filled states, over all its element's atoms, and its marks are the means around their 10% and 90% points. Its count includes its share of the bonds, so a formally empty shell has one too.", "The shares of the highest filled and the lowest empty state are means over any states that are degenerate with them. Those within 0.3 eV can differ, since a flatter band nearby can outweigh that state.", "The rest of the states lies in shells that aren't named, such as most elements' outer s, or in no orbital, as between the atoms. Most metals' empty p shells aren't projected on, so their neighbours' counts and shares take in part of that weight.", "The remaining notes are on the crystal's structure and ground state.", "r²SCAN can choose the wrong magnetic order, or give one to a crystal that really has none."], "caution": "The crystal's structure or ground state is in some doubt; see the notes after the results.", "structure": {"cell": {"a": 5.958, "b": 3.479, "c": 6.441, "beta": 91.89}, "sites": [["Ag", "1a", 0, 0, 0], ["Cr", "1c", 0, 0, 0.5], ["Ti", "1h", 0.5, 0.5, 0.5], ["S", "2m", 0.3272, 0, 0.2854], ["S", "2n", 0.172, 0.5, 0.713]], "relaxed_in": "r²SCAN", "starting_structure": "a calculated one from the Materials Project"}, "values": {"filled_shells": {"Ag 4d": {"electrons_per_atom": 9.8, "centre_eV": -3.69, "lower_mark_eV": -5.0, "upper_mark_eV": -1.9}, "Cr 3d": {"electrons_per_atom": 4.7, "centre_eV": -2.52, "lower_mark_eV": -5.9, "upper_mark_eV": -1.0}, "Ti 3d": {"electrons_per_atom": 2.6, "centre_eV": -3.44, "lower_mark_eV": null, "upper_mark_eV": -1.4}, "S 3p": {"electrons_per_atom": 4.7, "centre_eV": -3.37, "lower_mark_eV": -5.4, "upper_mark_eV": -1.1}}, "shares_within_0.3_eV_of_the_valence_band_top_percent": {"S 3p": 72, "Ag 4d": 14, "Ti 3d": 6, "Cr 3d": 5, "the rest": 3}, "shares_within_0.3_eV_of_the_conduction_band_bottom_percent": {"Ti 3d": 72, "S 3p": 16, "Ag 4d": 2, "Cr 3d": 2, "the rest": 7}, "shares_of_the_highest_filled_state_percent": {"S 3p": 84, "Ag 4d": 14, "the rest": 2}, "shares_of_the_lowest_empty_state_percent": {"Ti 3d": 80, "S 3p": 9, "Cr 3d": 5, "the rest": 6}}, "ground_state": {"method": "r²SCAN", "program": "our DFT code", "energy_above_hull_meV_per_atom": 13, "magnetic_order": "antiferromagnetic"}, "notes_on_the_results": {"notes": ["Part of Ti 3d lies far down, among the s bands, which pull its lower mark down to −8.3 eV, so that isn't given as a value.", "Energies are from the valence-band top, and states are counted down to −12 eV, or −17 for Cr 3d, Ti 3d and S 3p. A shell may have gaps between its marks, so its centre is a mean and needn't be a level. Weight in a distant band can pull a mark far out, and the centre too.", "The remaining notes are on the crystal's structure and ground state.", "Another structure of this formula, one from the Materials Project in space group I2_12_12_1, lies 9 meV per atom below the crystal.", "Calculated moments can open a gap as narrow as this crystal's in one that is really a metal, as r²SCAN's do in TaSe₂, though a real gap may also be wider."]}, "run_times": {"this_property": ["Our DFT code, r²SCAN single point with density of states (14 atoms, 144 k-points, 784-point k-mesh for the density of states, spin-polarised): 52 s on 16 vCPUs (AMD EPYC)."]}}